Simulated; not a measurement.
{"formula": "Ga0.867Ru0.133As", "space_group": "F-43m", "property": "random alloy", "of": {"alloy": "Ga1-xRuxAs", "x": 0.133}, "method": {"name": "r²SCAN on a special quasirandom cell of 60 atoms, at 0 K and without the entropy of mixing; the gap is HSE06's without spin–orbit coupling, from that cell's highest filled level to its lowest empty one", "program": "The DFT code, and icet 4.0 for the arrangement", "known_error": "In our tests on 13 compounds of Ru, Rh or Os without moments, to which it gave under 2.3 eV, HSE06's gap was always wider than the measured one, by 0.35 eV on average."}, "notes": ["The gap is that of one small arrangement, whose outermost levels may lie on a few atoms, so it can differ in a larger cell.", "Ga and Ru differ by an odd number of valence electrons. The cell has no spin and no defect to compensate that, where a real alloy may trap or compensate its carriers.", "The cell holds only 4 Ru atoms, so it is a rough stand-in for a random alloy.", "The distances are means over each shared site's 4 nearest atoms."], "caution": "Some of these results are doubtful; see the notes after them.", "structure": {"cell": {"a": 5.646}, "sites": [[{"Ga": 0.867, "Ru": 0.133}, "4a", 0, 0, 0], ["As", "4c", 0.25, 0.25, 0.25]], "relaxed_in": "r²SCAN", "starting_structure": "one between the relaxed GaAs and RuAs, both begun in the structure of GaAs, which is a measured one from the Crystallography Open Database"}, "values": {"band_gap_eV": 0.49, "mixing_energy_meV_per_atom": 60.8, "interaction_parameter_eV_per_shared_site": 1.052, "formation_energy_eV_per_atom": -0.325, "density_g_per_cm3": 5.49, "volume_Å3_per_atom": 22.5, "volume_above_vegards_law_percent": 0.6, "mean_nearest_neighbour_distances_Å": {"Ga–As": 2.46, "Ru–As": 2.37}}, "ground_state": {"method": "r²SCAN", "program": "dft", "energy_above_hull_meV_per_atom": 128}, "notes_on_the_results": {"notes": ["By a learned potential, RuAs would distort in this structure and gain 176 meV per atom. Its energy and volume leave that out, while the alloy's cell was free to distort, so the mixing energy may be too low, and the departure from Vegard's law may be the distortion's.", "Among measured and predicted phases the hull is of GaAs (F-43m), RuAs2 (Pnnm) and RuGa2 (Fddd), and lies 67 meV per atom below the end members in this structure, from which the mixing energy is taken.", "Neither end member was found to have moments, and the cell was calculated without spin. Another cell, which was started with parallel spins on Ru, gave a mixing energy of 61.7 meV per atom, at x = 0.133.", "The structure is the supercell's average, in GaAs's symmetry, and the atoms lie up to 0.20 Å from its sites. A learned potential took the relaxation's first steps, and DFT finished it.", "The formation energy is relative to α-Ga, hcp Ru and black As (not its usual form)."]}, "run_times": {"this_property": ["r²SCAN single point, 2 runs (2 atoms): 4 s (9×9×9 k-mesh) and 11 s (6×6×6 k-mesh, spin-polarised) on 4 vCPUs (Intel Xeon).", "r²SCAN relaxation (2 atoms, 7×7×7 k-mesh, 4 steps): 10 s on 4 vCPUs (Intel Xeon).", "r²SCAN single point with band energies, 2 runs (2 atoms, 8×8×8 k-mesh): 6 s (bands at 2 k-points) and 14 s (bands at 96 k-points) on 4 vCPUs (Intel Xeon).", "The learned potential PET-MAD, first guess at the structure, which DFT may not use (2 atoms): 10 s on 4 vCPUs (AMD EPYC).", "r²SCAN single point, 11 runs: from 4 s (2 atoms, 11×11×11 k-mesh, light settings) to 53 s (2 atoms, 2,400 k-points) on 4 vCPUs, summing to 3.0 min.", "r²SCAN single point, 2 runs (60 atoms): 7.2 min (96 k-points) and 17 min (80 k-points, spin-polarised) on 16 vCPUs (Intel Xeon).", "r²SCAN relaxation, 5 runs (2 atoms): from 4 s (1,024 k-points, 2 steps) to 9 s (17×17×17 k-mesh, 4 steps) on 4 vCPUs (AMD EPYC), summing to 33 s.", "r²SCAN relaxation, 2 runs (60 atoms, 36 k-points): 8.7 min (4 steps) and 20 min (spin-polarised, 6 steps) on 16 vCPUs (Intel Xeon).", "r²SCAN single point with band energies (2 atoms, 10×10×10 k-mesh, bands at 177 k-points): 11 s on 4 vCPUs (Intel Xeon).", "r²SCAN single point with band energies, 3 runs (60 atoms, 3×3×3 k-mesh): from 7.2 min (bands at 45 k-points) to 13 min (bands at 81 k-points) on 16 vCPUs (Intel Xeon), summing to 29 min.", "The learned potential PET-OMat, relaxations of the shaken end members, with the choice of their supercell (60 atoms): 50 s on 4 vCPUs (Intel Xeon).", "icet and the learned potential PET-OMat, search for a special quasirandom structure, and its relaxation to start DFT from (60 atoms): 22 s on 4 vCPUs (Intel Xeon).", "r²SCAN relaxation, unconverged (60 atoms, 36 k-points, 7 steps): 8.5 min on 16 vCPUs (Intel Xeon).", "HSE06 single point with band energies (60 atoms, 8 k-points, bands at 3 k-points): 8.9 min on 32 vCPUs (Intel Xeon).", "Together these used 29 vCPU-hours.", "Its runs, timed or not, include those on its pure end members."]}}